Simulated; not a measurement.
{"formula": "BaCm2F8", "space_group": "C2/m", "property": "band gap", "method": {"name": "HSE06, without phonons or spin–orbit coupling, but for the values that name the coupling", "program": "dft", "known_error": "We have no test on such magnets, and in our tests on four magnetic dioxides of actinides HSE06 missed the measured gap by 0.3 eV on average."}, "notes": ["Whether the gap is direct is judged in the zone of the magnetic cell, which is twice as large as the crystal's primitive cell and folds its bands.", "That is with the moments along c, and is only an estimate, since a magnet's band edges may be other states in the two methods.", "The remaining notes are on the crystal's structure and ground state.", "Nearly all the compounds of Cm from which the hull is built are copies of like elements' compounds, so a missing competing phase is likelier than usual.", "r²SCAN can choose the wrong magnetic order, or give one to a crystal that really has none."], "structure": {"cell": {"a": 7.21, "b": 10.801, "c": 4.376, "beta": 101.09}, "sites": [["Ba", "2a", 0, 0, 0], ["Cm", "4h", 0, 0.3233, 0.5], ["F", "4g", 0, 0.2501, 0], ["F", "4i", 0.3827, 0, 0.2088], ["F", "8j", 0.1864, 0.1367, 0.5639]], "relaxed_in": "r²SCAN", "starting_structure": "a guess, made by putting other elements into another crystal's structure, with its cell estimated from like compounds, by learned potentials and a fit to DFT's volumes"}, "values": {"band_gap_eV": 7.16, "gap_type": "indirect", "least_direct_gap_eV": 7.21, "band_gap_with_spin_orbit_eV": 6.28}, "ground_state": {"method": "r²SCAN", "program": "dft", "energy_above_hull_meV_per_atom": 20, "band_gap_eV": 4.8, "band_gap_with_spin_orbit_eV": 3.91, "magnetic_order": "antiferromagnetic"}, "notes_on_the_results": {"notes": ["The gap with spin–orbit coupling is HSE06's, less the 0.88 eV that the coupling takes from the gap in r²SCAN on this structure."]}, "run_times": {"this_property": ["HSE06 single point with band energies (22 atoms, 18 k-points, bands at 5 k-points, spin-polarised): 11 min on 16 vCPUs (Intel Xeon)."]}}